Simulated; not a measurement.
{"film": "amorphous In–Ga–Zn oxide (In:Ga:Zn = 1:3:2)", "defect": "one H in an oxygen vacancy", "series": "Single H atoms in oxygen vacancies in amorphous In–Ga–Zn oxide (In:Ga:Zn = 1:3:2), from site to site", "method": "Plane-wave PAW DFT in our DFT code, at the one k-point (¼, ¼, ¼) and at the film's own fixed lattice. r²SCAN found the structures, with the middle of a smooth cutoff at 330 eV in the searches and then at 540 eV. HSE06, DD-PBE0 and HISS are single points at those structures, at 510 eV. DD-PBE0 has 1/ε∞ = 0.294 of exact exchange, by the film's calculated ε∞, and HISS is a double range-separated hybrid. An even number of electrons was relaxed without spin, and then tested for a lower magnetic state in r²SCAN, but in the hybrids only at saddles with a narrow gap. \"HSE06, relaxed\" is no single point, but has each structure converged again in HSE06. At each charge DFT relaxed starting structures about the site, and for a full shell that stayed there a learned potential proposed more. The lowest form at the site was taken, which needn't be the lowest in the cell. Where hops were searched, it then settled, step by step, into any lower minimum that it reaches with its electrons kept, either over less than 0.2 eV or, if that minimum is no hop away, by a way no higher than its lowest hop. Values are for the settled form unless they say otherwise. Only forms with the H on metal were searched, and a hydroxyl beside trapped electrons may lie lower. Further electrons count as the defect's if a metal within 4.2 Å of the H has a good share of them, so their trap may be a new bond beside it. Some starts at −1 moved metals or an O by 1 to 3 Å to make room for one, and how fast such a form arises is unknown. The learned potential followed up only the first round of those starts, and only where that gave a new or lower form. A formation energy has the Fermi level at the conduction edge, counts O from ½O₂ and H from ½H₂ at rest, and has Kumagai and Oba's correction for a charge's images. A level (q/q′) is the Fermi level at which those charges tie. Levels are counted from the same method's conduction edge in the perfect cell, with its atoms at rest, so a negative one is in the gap and a positive one in the band. That edge is at Γ, from a 2×2×2 mesh. Electrons that spread over more than a quarter of the atoms are the band's, and give no value. Atoms' shares and charges, lengths and harmonic wavenumbers are r²SCAN's. A free energy adds the ideal gas and three modes for each atom that comes or goes, and no other change in the film's vibrations or edges. To see whether the glass itself had relaxed, each full shell's form was undone, with any missing O put back in the best of up to 25 holes. A form one hop away wasn't, and may include such a gain. It's the end of one of the lowest few hops, and others may end lower. In, Ga and Zn count as bonded to O within 2.65, 2.35 and 2.5 Å, and to H within 2.45, 2.2 and 2.25. A bond to O is broken or made if it passes that by 0.15 Å on both sides. Coordinates are in Å from the O, the vacant site, the H or the middle of two H.", "film's_making": "The film is modelled by 8 cubic, periodic and stoichiometric cells of 168 atoms, with no surface and no hydrogen of their own. A learned potential cooled each from a melt, at 10 K/ps from 1,900 to 700 K, at no pressure. r²SCAN relaxed the cells to zero pressure, though a cube keeps a shear stress of about 1 GPa, and aged them: it put a vacancy (neutral, and +2) or a proton at each O, or a hydride beside each metal atom, relaxed, undid that and relaxed again, and kept any form that was over 0.04 eV lower with no O–O or metal–metal bond. A wider search can still find lower ones. A sputtered or ALD film isn't made so, and its structure may differ.", "known_errors": "At 34 sites r²SCAN's search was repeated with twice the effort and another seed. Of their 60 forms, 49 kept their energy within 0.05 eV. Seven came out lower, by up to 0.4 eV (about 30% of r²SCAN's gap), and four higher, by up to 0.75. Forms in five compositions were relaxed again in cells eight times as large, in r²SCAN at the lower cutoff and with no new search. Some bare vacancies then gave their electrons to the band, and fell by 0.4 to 1.5 eV (30% of r²SCAN's gap or more), so the small cell can hold forms that a film wouldn't. They were all three neutral ones whose filled level lay within 0.3 eV of the conduction edge, three of 13 from there to 0.7, and seven of nine at +1 within 0.6, but none of 13 deeper forms. With electrons kept at the defect, 39 levels moved by 0.05 eV (root mean square; 4% of that gap), and 81 formation energies by 0.06, but 20 others, in which more than five atoms move over 0.5 Å, by 0.18 (15%). At the same structures, 16 r²SCAN levels differed in VASP by 0.04 eV, and 40 formation energies by 0.07 (root mean squares; 3 and 5% of the gap). From each method's conduction edge, 29 levels lay on average 0.57 eV higher in r²SCAN than in the RPA with G₀W₀'s edge, and 0.40 higher in HSE06 (19 and 14% of G₀W₀'s gap). DD-PBE0's and HISS's differed from the RPA's by 2 and 5% of it (root mean squares), though their gaps are 17% wider. Those tests were made before starts that rearrange the film were added at −1. With about twice the starts, that form's energy then stayed within 0.05 eV at 11 of 16 sites, fell at two, by up to 0.7 eV (about half of r²SCAN's gap), and rose at three, by up to 0.5. In cells eight times as large, 20 forms with two electrons trapped beside one H were relaxed again too. Five of the nine whose filled level lay over r²SCAN's conduction edge or within 0.3 eV of it gave them to the band, but none of 11 deeper ones. With their electrons kept, their levels moved by 0.05 eV (root mean square; 3% of r²SCAN's gap). ", "lab_check": "We found no measured thermodynamic level or formation energy of this defect in an amorphous film, so those and their trends with composition are unchecked. In crystalline ZnO, r²SCAN makes H on an O site a shallow donor, as is observed. Five of hydrogen's harmonic wavenumbers in crystalline ZnO and In₂O₃ were 5.3% from measured ones in r²SCAN (root mean square, with the stretches' anharmonicity taken out), which just misses our bar of 5%. This defect's two were 8% low and 5% high. HSE06's gap of amorphous InGaZnO₄ is 21% under measured ones, and DD-PBE0's and HISS's are 8 to 9% over.", "cell": {"atoms": "In12 Ga36 Zn24 O96", "side_Å": 12.92, "film's_density_g/cm³": 5.48}, "site": "cell 4, site 157 (Ga3), an O that was chosen at random, apart from its cell's others", "that_O_in_the_perfect_film": {"its_metals_(and_how_many_O_each_has)": "Ga at 1.87 Å (4 O), Ga at 1.87 Å (4 O), Ga at 1.88 Å (4 O)", "Bader_charge_e": -1.33, "electron's_potential_energy_over_the_mean_at_O_eV": -0.64, "atoms_within_3.5_Å_xyz": "O 0.00 0.00 0.00; Ga -0.33 -1.82 -0.27; Ga -1.05 1.26 -0.90; Ga 0.86 0.41 1.62; O -0.38 -0.03 2.91; O -0.44 -2.03 -2.09; O -2.05 0.20 -2.12; O 2.50 -0.40 1.52; O -2.21 2.05 0.24; O 1.16 -2.79 0.30; O 0.05 2.39 -1.89; O -1.71 -2.42 0.77; O 1.63 2.11 1.58"}, "cell's_gap_eV": {"r²SCAN": 1.77, "HSE06": 2.94, "DD-PBE0": 4.08, "HISS": 3.84, "HSE06, relaxed": 2.99}, "calculated_static_permittivity_in_the_correction": 11.3, "charges": [{"charge": "+1", "starting_structures": "25", "hydrogen_is": "H on metal", "hydrogen": [{"nearest_O_Å": 2.498, "its_metals": "Ga at 1.69 Å (3 O), Ga at 1.77 Å (3 O)", "Bader_charge_e": -0.48}], "from_the_chosen_site_Å": 0.63, "film's_change": {"furthest_move": "O by 1.54 Å", "move_over_0.5_Å": "2 O and 1 Zn", "bonds_broken": "1 Ga–O and 2 Zn–O", "bonds_made": "1 Ga–O and 1 Zn–O"}, "atoms_within_3.5_Å_xyz": "H 0.00 0.00 0.00; Ga -0.49 -1.60 0.21; Ga -0.95 1.43 -0.42; O -1.01 1.84 1.36; Ga 0.48 1.01 2.28; O -0.81 -1.86 -1.57; O 2.00 0.01 1.79; O -2.19 0.55 -1.49; O 0.99 -2.56 0.75; O 0.01 2.68 -1.36; O -1.83 -2.07 1.34; Ga -1.11 -0.59 -2.84; Zn 2.72 -1.65 1.03", "H's_wavenumbers_cm⁻¹": [1574, 1002, 723], "formation_energy_eV": {"r²SCAN": 4.47, "HSE06": 4.62, "DD-PBE0": 5.16, "HISS": 5.3, "HSE06, relaxed": 4.64}, "of_which_the_images'_correction_in_r²SCAN_eV": 0.1, "a_lower_form_one_hop_away": {"hop": "H moves among the metals", "barrier_in_r²SCAN_eV": 0.56, "formation_energy_eV": {"r²SCAN": 4.35, "HSE06": 4.47, "DD-PBE0": 4.96, "HISS": 5.03, "HSE06, relaxed": 4.49}}, "to_add_for_a_free_energy_eV": {"for its O, against 0.2 bar of O₂": {"100 °C": -0.4}, "for its H, against 0.05 bar of H₂": {"100 °C": 0.32}, "note": "Those two gases can't be in equilibrium together. In H₂, water sets a far lower potential for O, which wasn't calculated."}}, {"charge": "0", "starting_structures": "11, of which 4 gave electrons to the conduction band and 2 trapped their charge elsewhere in the film", "hydrogen_is": "H on metal", "hydrogen": [{"nearest_O_Å": 2.781, "its_metals": "Ga at 1.64 Å (3 O), Ga at 1.97 Å (3 O)", "Bader_charge_e": -0.45}], "trapped_electrons": {"of_the_highest_filled_level": "Ga with 3 O has 19% (and gains 0.39 e), Ga with 3 O has 11% (and gains 0.29 e)", "closest_of_those_metals": "Ga–Ga at 2.86 Å, against 3.16 in the perfect film"}, "from_the_chosen_site_Å": 0.45, "film's_change": {"furthest_move": "Ga by 0.23 Å"}, "trapped_electrons'_Kohn–Sham_level_eV": {"r²SCAN": -0.13, "HSE06": -0.7, "DD-PBE0": -1.69, "HISS": -1.25, "HSE06, relaxed": -0.72}, "formation_energy_eV": {"r²SCAN": 5.6, "HSE06": 5.58, "DD-PBE0": 5.66, "HISS": 5.97, "HSE06, relaxed": 5.57}}, {"charge": "−1", "starting_structures": "56, of which 14 gave electrons to the conduction band, 2 trapped their charge elsewhere in the film and 2 went to another place or bonding", "hydrogen_is": "H on metal", "hydrogen": [{"nearest_O_Å": 2.479, "its_metals": "Ga at 1.55 Å (3 O)", "Bader_charge_e": -0.4}], "trapped_electrons": {"of_the_highest_filled_level": "Ga with 3 O has 20% (and gains 0.58 e), In with 4 O has 18% (and gains 0.60 e)", "closest_of_those_metals": "Ga–In at 2.70 Å, against 3.36 in the perfect film"}, "from_the_chosen_site_Å": 0.92, "film's_change": {"furthest_move": "O by 1.86 Å", "move_over_0.5_Å": "2 O, 1 Zn and 1 Ga", "bonds_broken": "1 In–O and 1 Zn–O", "bonds_made": "1 Ga–O and 2 Zn–O"}, "atoms_within_3.5_Å_xyz": "H 0.00 0.00 0.00; Ga -1.27 0.86 -0.26; Ga 0.18 -0.09 2.42; O -1.23 -1.19 1.80; O -0.53 2.17 -1.41; O -2.50 -0.15 -1.35; Ga -1.17 -2.56 0.58; O 0.91 1.65 2.19; O -0.92 -2.42 -1.29; O 1.86 -0.83 2.13; O -2.33 1.70 0.97; Ga -1.41 -1.21 -2.57; O -0.32 0.08 -3.32; Zn 0.89 1.72 -2.74; O 3.11 1.25 -0.08; O 2.23 0.08 -2.65; Zn 2.28 -2.41 1.10", "H's_wavenumbers_cm⁻¹": [1915, 803, 608], "trapped_electrons'_Kohn–Sham_level_eV": {"r²SCAN": -0.65, "HSE06": -1.33, "DD-PBE0": -2.35, "HISS": -1.92, "HSE06, relaxed": -1.37}, "formation_energy_eV": {"r²SCAN": 5.52, "HSE06": 5.19, "DD-PBE0": 4.81, "HISS": 5.28, "HSE06, relaxed": 5.16}, "of_which_the_images'_correction_in_r²SCAN_eV": 0.13, "to_add_for_a_free_energy_eV": {"for its O, against 0.2 bar of O₂": {"100 °C": -0.4}, "for its H, against 0.05 bar of H₂": {"100 °C": 0.32}, "note": "Those two gases can't be in equilibrium together. In H₂, water sets a far lower potential for O, which wasn't calculated."}}], "level_(+1/−1)_from_the_conduction_edge_eV": {"r²SCAN": 0.53, "HSE06": 0.29, "DD-PBE0": -0.18, "HISS": -0.01, "HSE06, relaxed": 0.26}, "that_level_with_the_lower_forms_one_hop_away_eV": {"r²SCAN": 0.58, "HSE06": 0.36, "DD-PBE0": -0.08, "HISS": 0.12, "HSE06, relaxed": 0.33}, "stable_charge_at_the_conduction_edge,_before_any_hop": {"r²SCAN": "+1", "HSE06": "+1", "DD-PBE0": "−1", "HISS": "−1", "HSE06, relaxed": "+1"}, "those_methods_agree_on_it": false, "formation_energy_of_this_site's_vacancy_with_no_H,_before_any_settling_elsewhere,_by_charge_eV": {"+2": {"r²SCAN": 5.36, "HSE06": 5.68, "DD-PBE0": 6.7, "HISS": 6.75}, "0": {"r²SCAN": 4.58, "HSE06": 4.47, "DD-PBE0": 4.59, "HISS": 4.99, "HSE06, relaxed": 4.47}}, "energy_of_filling_it_from_H₂,_for_each_H,_with_electrons_at_the_conduction_edge_eV": {"from charge 0 to +1": {"r²SCAN": -0.11, "HSE06": 0.15, "DD-PBE0": 0.56, "HISS": 0.31, "HSE06, relaxed": 0.17}, "from charge +2 to +1": {"r²SCAN": -0.89, "HSE06": -1.06, "DD-PBE0": -1.54, "HISS": -1.45}}, "notes": ["At charge 0, in r²SCAN, the highest filled level lies over the conduction edge or within 0.6 eV of it, so in a larger cell the band may take its electrons.", "At charge −1, a start whose charge was trapped further off, and so doesn't count as this defect's, lay 0.5 eV lower in the search.", "In HISS, the other charge is the stable one after that hop."], "note_on_the_runs": "A run of rough relaxations has up to four, with the time of all and the steps of the longest.", "run_times": ["rough r²SCAN relaxations of a search, in our DFT code, 18 runs (168 atoms): 56 to 730 s each on 8 vCPUs (AMD EPYC).", "relaxations with a learned potential, and not DFT, 2 runs (168 atoms): 5 to 8 s each on one shared H100.", "rough r²SCAN relaxations of a search, in our DFT code, 31 runs (168 atoms): 161 to 3,380 s each on 4 vCPUs (AMD EPYC, Intel Xeon).", "r²SCAN relaxation and single point, in our DFT code, 4 runs (168 atoms): 223 to 420 s each on 8 vCPUs (AMD EPYC, Intel Xeon).", "single points in HSE06, DD-PBE0, HISS, with the search for lower states, in our DFT code, 2 runs (168 atoms): 49 to 51 s each on one H200.", "HSE06 relaxation and single point, in our DFT code, 2 runs (168 atoms): 21 to 26 s each on one H200.", "r²SCAN force constants by finite differences, in our DFT code, 3 runs (168 atoms): 271 to 470 s each on 8 vCPUs (AMD EPYC, Intel Xeon).", "single points in HSE06, DD-PBE0, HISS, with the search for lower states, in our DFT code (168 atoms): 191 s on one H100.", "HSE06 relaxation and single point, in our DFT code (168 atoms): 78 s on one H100.", "single points in HSE06, DD-PBE0, HISS, with the search for lower states, in our DFT code (168 atoms): 823 s on 16 vCPUs (AMD EPYC).", "HSE06 relaxation and single point, in our DFT code (168 atoms): 1,171 s on 16 vCPUs (Intel Xeon).", "the molecule O₂ in each method, in our DFT code (2 atoms): 68 s on one H200.", "the molecule H₂ in each method, in our DFT code (2 atoms): 68 s on one H200.", "rough r²SCAN relaxations of a search, in our DFT code (168 atoms): 7 s on one H200.", "r²SCAN relaxation and single point, in our DFT code (168 atoms): 17 s on one H200.", "single points in r²SCAN, HSE06, DD-PBE0, HISS, with the search for lower states, in our DFT code (168 atoms): 129 s on one H200.", "single points in HSE06, with the search for lower states, in our DFT code (168 atoms): 38 s on one H200."]}